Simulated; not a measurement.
{"property": "capture of carriers at a defect's level", "host": "monoclinic HfO₂", "formula": "HfO2", "space_group": "P2_1/c", "defect": "Sr on a site of Hf next to Sr on a site of Hf", "symbol": "Sr_Hf–Sr_Hf", "level": "(+1/0)", "series": ["Capture at the levels of Sr_Hf–Sr_Hf in monoclinic HfO₂", "Capture at the (+1/0) level of Sr_Hf in monoclinic HfO₂, alone and with a neighbouring defect"], "method": "Every value is calculated by DFT, and not measured, in our plane-wave PAW DFT code. Each is under its method's name: the screened hybrid HSE06; DD-r²SCAN, which is r²SCAN with a share of 1/ε∞ = 0.22 of unscreened exact exchange; the middle-range hybrid HISS; or plain r²SCAN, whose gap is too narrow. The cell has 144 sites, on r²SCAN's lattice, with one mean-value k-point and smooth cutoffs centred on 510 eV (HSE06 and HISS) and 540 eV (DD-r²SCAN and r²SCAN). Each charge's start came from a search of many sites, shapes and spins in r²SCAN and HSE06, on an earlier build. HSE06 relaxed those starts. To find two states that a downhill path joins, one charge's structure is then given the other charge and relaxed. Each method relaxed both states at those spins, and followed each along the line through the minima, with closed shells kept unpolarised. Lower electronic states were searched for at both minima's structures, and not at the other points. The points take a looser SCF tolerance than the default, which moved a test's energy by under 0.2 meV. Where the carrier leaves its orbital on the defect, the difference of the two curves is extended as a straight line. Levels have Kumagai and Oba's correction (Phys. Rev. B 89, 195205), and count from that method's own band edges. The ions beyond the cell are added, as a second vibration that a point charge displaces, to the relaxation energies, Huang–Rhys factors, light, barriers and cross-sections. Cross-sections follow Alkauskas, Yan and Van de Walle (Phys. Rev. B 90, 075202), on each method's anharmonic curves. All take HSE06's electron–phonon coupling with the bands within 26 meV of the edge, uncorrected for the cell's charge, and a point charge's Sommerfeld factor at HSE06's harmonic mean mass. That analysis is by our own code. There is no spin–orbit coupling, dispersion term, vibrational entropy or narrowing of the gap by vibrations.", "lab_check": {"result": "This kind missed most of the marks that were set before it was compared with measurements. Only its levels passed. The figures are HSE06's, mostly for Si, Ge and GaN, and no gate oxide or silicon nitride was checked.", "levels": "Passed in HSE06 and DD-r²SCAN, and missed in the other two. 55 of 57 were found, and missed by 0.13 eV on average (10% of the gap), and by up to 0.67. DD-r²SCAN's missed by 0.13, HISS's by 0.18 and r²SCAN's by 0.28. Differences within a host missed by 0.14 eV, which is 90% of their mean size, though those over 0.2 eV had the right sign in 93% of pairs. The only three in oxides (Ga₂O₃ and ZnO) were all about 0.4 eV too shallow (34 to 71% of their depth). HSE06's gaps of GaN and AlN are 8% too narrow, and the other hybrids' 5 to 16% too wide. Oxides' gaps may be further off.", "relaxation_energies": "Missed. 20 were too large by 0.17 eV on average (53% of the measured mean), as an offset and not a factor, and the other hybrids' were larger still. In GaN about 0.07 eV of that comes from how the measured ones are defined. Changes within a host were good to 28%, and those over 0.1 eV had the right sign in 96% of pairs. Ten phonon energies were 37% too low, largely as they leave out the ions beyond the cell.", "light": "Missed. All 16 energies were too low, by 0.45 eV on average (17%; DD-r²SCAN's missed by 12% and HISS's by 11%) and by up to 1.3 in ZnO, though changes over 0.2 eV within a host all had the right sign. Ten widths in GaN were within 11% on average, but their order was unreliable.", "cross_sections": "Missed badly. 30 of 44 got a value. The 16 that release under three times their relaxation energy were off by a median factor of 10, and by up to 10⁵. The other 14 were off by a median factor of about 6,000, and by up to 10¹⁰ or more, nearly all too low, as were all 7 at attractive centres.", "barriers": "Missed. The cross-sections' own had a value for only 11, which missed by 0.02 eV on average, or as much as their size. Of the 16 classical barriers on the curves, 8 were under 0.1 eV, and the rest were 0.12 to 2.3 eV. So a high barrier or a small cross-section here doesn't show that the real capture is slow."}, "known_error": "A random sample, of 69 levels of 25 defects, was repeated in HSE06 in a cell about twice as large, at one k-point. In gaps over 2 eV the levels moved by 0.3% of the gap on average, the relaxation energies by 1.5% of their mean and the barriers by 5% of theirs. In narrower gaps those were 1.3%, 7% and 27%, the last mostly in a few cases. Cross-sections typically moved under twofold, but at worst by over 10⁵ (in Ge). By the later, fuller set of those repeats, about one in nine distances between the minima, and one in seven Huang–Rhys factors, moved by 10% or more. Searching 26 crossings in all coordinates changed their barriers by about 20% of their mean, and lowered 5 by over 0.1 eV. In a small cell, VASP's HSE06 repeated 172 sums of the two relaxation energies to 0.3% of their mean in the wider gaps, and to 0.5% in the narrower. In one more it ended in another electronic state, and was 55% higher. A barrier that rests on an extended curve is rough. Searching 61 defects again, with three times the random moves, found a lower state at 7 of their 183 stable charges (4%).", "definitions": "Q is the mass-weighted distance along the straight line from the higher charge's minimum (x = 0) to the lower's (x = 1). A charge's relaxation energy is its energy at the other's structure above its own minimum. Its phonon energy is from the cell's curvature along Q about that minimum, and its Huang–Rhys factor counts the phonons in its relaxation. A barrier on the curves is the least classical energy at which the two states meet, with the carrier at its band's edge. Tunnelling or a crossing off the line can make a real activation energy far lower, and a repulsive centre's field adds to it. Marcus's is (released − λ)²/4λ, for the mean relaxation energy λ, where the two are within twofold. A capture is inverted if it releases more than the final charge's relaxation energy. Light's energies are vertical ones, between the level and that band's edge. They're given where they lie in the gap and both charges keep the carrier on the defect, and don't show that it glows. A width is at half height, for a Gaussian. It takes one vibration along the line for all those in the cell, and so is narrower than they would give wherever soft and stiff ones both take part. A cross-section is for direct capture by many phonons alone, into one final structure, and is the coefficient over √(3kT/m), with the density-of-states mass. It leaves out capture through excited or hydrogen-like states, other vibrations, Auger capture and light, so a real one can be far larger. The carrier is taken to be in its band, though many oxides trap holes by themselves. A host's atom between the sites, with an empty site beside it, has sometimes just swung aside by about 1 Å, with its bonds whole. A small v is a vacancy.", "notes_with_values_in_HSE06_unless_they_name_another_method": ["In this host HSE06 traps a hole with no defect, about 0.11 eV from its band's edge. So a defect binds one only by as much as its level is deeper than that.", "Some of these results are doubtful; see the notes after them."], "band_gap_eV": {"HSE06": 5.72, "DD-r²SCAN": 6.58, "HISS": 6.58, "r²SCAN": 4.59}, "level_above_valence_band_eV": {"HSE06": 0.76, "DD-r²SCAN": 1.15, "HISS": 1.19, "r²SCAN": 0.12}, "distance_between_the_minima_u½Å": {"HSE06": 3.82, "DD-r²SCAN": 3.8, "HISS": 3.77, "r²SCAN": 3.66}, "longest_move_of_an_atom_Å": {"HSE06": 0.26, "DD-r²SCAN": 0.25, "HISS": 0.21, "r²SCAN": 0.33}, "part_of_each_relaxation_energy_from_ions_beyond_the_cell_eV": 0.28, "states": [{"charge": 1, "net_spin_μB": 1, "structure_in_HSE06": "One O lies between the sites, with 1 O at 1.31 Å, 2 Hf at 2.38 to 2.88 Å and 2 Sr at 2.45 to 2.59 Å. One O lies between the sites, with 1 O at 1.44 Å, 2 Hf at 2.05 to 2.71 Å and 2 Sr at 2.38 to 2.53 Å. One Sr lies 0.61 Å from a 7-fold site of Hf, with 8 O at 2.21 to 2.70 Å. One Sr lies 0.81 Å from a 7-fold site of Hf, with 9 O at 2.19 to 3.03 Å. A 3-fold site of O is empty, 2.83 Å from the O, 1.14 Å from the O and 2.47 Å from the Sr. A 3-fold site of O is empty, 1.32 Å from the O, 3.11 Å from the O and 1.65 Å from the Sr. The two empty sites are 2.57 Å apart.", "relaxation_is_a_rough_one_from_an_extended_curve_in": "HSE06, DD-r²SCAN and r²SCAN", "relaxation_energy_eV": {"HSE06": 1.21, "DD-r²SCAN": 1.31, "HISS": 1.43, "r²SCAN": 1.0}, "phonon_energy_meV": {"HSE06": 25, "DD-r²SCAN": 26, "HISS": 27, "r²SCAN": 21}, "Huang_Rhys_factor": {"HSE06": 41.0, "DD-r²SCAN": 44.0, "HISS": 45.0, "r²SCAN": 38.0}}, {"charge": 0, "net_spin_μB": 0, "structure_in_HSE06": "One O lies between the sites, with 1 O at 1.45 Å, 2 Hf at 2.29 to 2.61 Å and 2 Sr at 2.48 to 2.50 Å. One O lies between the sites, with 1 O at 1.45 Å, 2 Hf at 2.03 to 2.73 Å and 2 Sr at 2.36 to 2.66 Å. One Sr lies 0.59 Å from a 7-fold site of Hf, with 8 O at 2.21 to 2.68 Å. One Sr lies 0.56 Å from a 7-fold site of Hf, with 8 O at 2.23 to 2.93 Å. A 3-fold site of O is empty, 2.91 Å from the O, 1.11 Å from the O and 2.45 Å from the Sr. A 3-fold site of O is empty, 1.39 Å from the O, 3.10 Å from the O and 1.65 Å from the Sr. The two empty sites are 2.57 Å apart.", "relaxation_energy_eV": {"HSE06": 1.4, "DD-r²SCAN": 1.47, "HISS": 1.56, "r²SCAN": 1.14}, "phonon_energy_meV": {"HSE06": 26, "DD-r²SCAN": 27, "HISS": 28, "r²SCAN": 24}, "Huang_Rhys_factor": {"HSE06": 47.0, "DD-r²SCAN": 48.0, "HISS": 50.0, "r²SCAN": 39.0}}], "electron_capture": {"reaction": "Sr_Hf–Sr_Hf(+1) + e⁻ → Sr_Hf–Sr_Hf(0)", "centre": "attractive", "energy_released_eV": {"HSE06": 4.96, "DD-r²SCAN": 5.43, "HISS": 5.39, "r²SCAN": 4.47}, "barrier_rests_on_an_extended_curve_in": "r²SCAN", "barrier_on_the_curves_eV": {"HSE06": "over 2.5", "DD-r²SCAN": "over 2.5", "HISS": "over 2.5", "r²SCAN": "over 2.5"}, "Marcus's_barrier_eV": {"HSE06": "over 2.5", "DD-r²SCAN": "over 2.5", "HISS": "over 2.5", "r²SCAN": "over 2.5"}, "emitted_light_eV": {"HSE06": 3.55, "DD-r²SCAN": 3.96, "HISS": 3.82, "r²SCAN": 3.32}, "its_width_at_0_K_eV": {"HSE06": 0.53, "DD-r²SCAN": 0.55, "HISS": 0.57, "r²SCAN": 0.49}, "doubts_on_the_cross_section": "In HSE06 the capture releases over three times its relaxation energy, where one vibration gives far too little, and other routes usually take over. An attractive centre often captures much faster through its hydrogen-like states.", "direct_multiphonon_cross_section_at_300_K_cm²": {"HSE06": "under 1e-24", "DD-r²SCAN": "under 1e-24", "HISS": "under 1e-24", "r²SCAN": "under 1e-24"}, "in_HSE06": {"coupling_eV_per_u½Å": 0.02, "coupling_taken_at": "Sr_Hf–Sr_Hf(+1)", "Sommerfeld_factor_at_300_K": 10.0}}, "hole_capture": {"reaction": "Sr_Hf–Sr_Hf(0) + h⁺ → Sr_Hf–Sr_Hf(+1)", "centre": "neutral", "energy_released_eV": {"HSE06": 0.76, "DD-r²SCAN": 1.15, "HISS": 1.19, "r²SCAN": 0.12}, "barrier_rests_on_an_extended_curve_in": "HSE06, DD-r²SCAN and r²SCAN", "barrier_on_the_curves_eV": {"HSE06": 0.05, "DD-r²SCAN": 0.01, "HISS": 0.01}, "Marcus's_barrier_eV": {"HSE06": 0.06, "DD-r²SCAN": 0.01, "HISS": 0.02, "r²SCAN": 0.21}, "absorbed_light_that_frees_the_carrier_eV": {"HSE06": 2.17, "DD-r²SCAN": 2.62, "HISS": 2.75, "r²SCAN": 1.26}, "direct_multiphonon_cross_section_at_300_K_cm²": {"HSE06": 1.3e-15, "DD-r²SCAN": 5.9e-15, "HISS": 4.7e-15, "r²SCAN": 2.4e-18}, "its_range_among_the_hybrids_in_decades": 0.7, "in_HSE06": {"coupling_eV_per_u½Å": 0.012, "coupling_taken_at": "Sr_Hf–Sr_Hf(+1)", "Sommerfeld_factor_at_300_K": 1.0, "coefficient_at_300_K_cm³_per_s": 8.3e-09, "cross_section_cm²": {"150 K": 1.1e-15, "450 K": 1.3e-15}, "its_activation_energy_near_300_K_eV": 0.0}}, "agreement_between_methods": {"the_level_lies": {"in the gap's lower half": "HSE06, DD-r²SCAN, HISS and r²SCAN"}, "the_lower_barrier_on_the_curves_is": {"the hole's": "HSE06, DD-r²SCAN, HISS and r²SCAN"}, "the_electron's_capture_is": {"inverted": "HSE06, DD-r²SCAN, HISS and r²SCAN"}, "the_hole's_capture_is": {"not inverted": "HSE06, DD-r²SCAN, HISS and r²SCAN"}, "range_of_λ_among_the_hybrids_as_percent_of_its_mean": 13}, "atoms_in_HSE06": {"orbital_that_takes_the_carrier": "By Löwdin's projections at x = 0.5 and one k-point, which can make like atoms differ, it has 46% on O1 (mostly p), 22% on O3 (mostly p) and 12% on O10 (mostly p), and 3% on the half of the atoms that is furthest from the defect.", "bonds_and_near_distances_that_change_most_Å_from_+1_to_0": ["Hf3–O1 2.882 → 2.606", "O13–Sr2 3.032 → 3.299", "O10–Sr2 2.992 → 2.766", "O11–Sr2 2.709 → 2.933", "Hf4–O3 2.574 → 2.419", "O1–O3 1.315 → 1.446"], "columns": "atom | place at x = 0, in Å from the defect's middle | move to x = 1, in Å | moments at x = 0 and 1, in μB | Bader charges likewise", "nearest_atoms": ["O1 | 0.60 -1.68 0.07 | -0.21 -0.13 -0.09 | 0.50 0.00 | -0.40 -0.75", "O2 | -1.36 1.12 0.43 | 0.02 -0.03 0.03 | 0.00 0.00 | -0.78 -0.77", "Sr1 | -0.64 -0.05 -1.51 | -0.03 -0.02 0.04 | 0.01 0.00 | 1.60 1.59", "Sr2 | 0.97 0.47 1.19 | 0.13 -0.19 -0.07 | 0.00 0.00 | 1.62 1.62", "O3 | 0.22 -1.76 1.33 | 0.01 -0.06 0.10 | 0.28 0.00 | -0.53 -0.78", "O4 | -2.63 1.25 -0.23 | 0.02 0.01 0.02 | 0.00 0.00 | -0.74 -0.75", "Hf1 | -1.52 2.73 1.68 | 0.01 -0.01 -0.01 | 0.00 0.00 | 2.73 2.73", "O5 | 2.29 1.51 2.60 | -0.02 -0.01 -0.02 | 0.00 0.00 | -1.39 -1.39", "O6 | -1.87 -1.37 -2.79 | -0.01 -0.01 0.01 | 0.00 0.00 | -1.39 -1.39", "O7 | 0.23 1.99 -1.90 | 0.01 -0.03 0.00 | 0.00 0.00 | -1.36 -1.36", "Hf2 | 2.02 -2.46 -1.66 | -0.06 0.04 0.10 | 0.00 0.00 | 2.74 2.75", "O8 | 0.96 -1.37 -3.12 | -0.02 0.00 0.03 | 0.00 0.00 | -1.41 -1.41", "O9 | 2.58 1.53 -0.23 | 0.03 0.01 -0.01 | 0.00 0.00 | -1.41 -1.42", "O10 | 2.97 -1.31 -0.14 | 0.05 0.02 0.04 | 0.12 0.00 | -1.34 -1.40", "O11 | -0.54 1.61 3.13 | -0.01 0.02 0.01 | 0.00 0.00 | -1.39 -1.39", "O12 | 2.48 -1.22 2.67 | 0.07 0.00 0.02 | 0.03 0.00 | -1.39 -1.40", "O13 | 0.36 3.40 1.65 | -0.02 0.04 0.02 | 0.00 0.00 | -1.38 -1.38", "Hf3 | -1.65 -2.90 1.39 | 0.08 0.05 -0.04 | 0.02 0.00 | 2.73 2.74", "Hf4 | 1.06 -2.37 3.68 | -0.01 0.01 -0.05 | 0.00 0.00 | 2.76 2.76"]}, "curves_in_HSE06": {"columns": "x | Q in u½Å | the cell's energy in eV above its own minimum, of Sr_Hf–Sr_Hf(+1) | of Sr_Hf–Sr_Hf(0). Brackets mark a point that the curve leaves out, as one charge's electrons are changing their state there or before it, and a dash one that wasn't obtained.", "points": ["-1.57 | -6.01 | 2.603 | 6.509", "-1.15 | -4.39 | 1.396 | 4.712", "-0.75 | -2.87 | 0.599 | 3.241", "-0.37 | -1.41 | 0.145 | 2.049", "0.00 | 0.00 | 0.000 | 1.120", "0.25 | 0.95 | 0.065 | 0.638", "0.50 | 1.91 | 0.253 | 0.287", "0.75 | 2.86 | 0.539 | 0.072", "1.00 | 3.82 | (0.762) | 0.000", "1.35 | 5.15 | (0.898) | 0.141", "1.72 | 6.56 | (1.335) | 0.598", "2.10 | 8.02 | (2.108) | 1.394", "2.51 | 9.59 | (3.275) | 2.586"]}, "host_crystal": {"primitive_cell_Å": ["5.1136 0.0000 -0.0068", "0.0000 5.1816 0.0000", "-0.8647 0.0000 5.2237"], "supercell_matrix": [[-1, 2, -1], [1, 2, 1], [2, -1, -1]], "nearest_image_Å": 12.4, "means_over_directions_in_r²SCAN": {"optical_permittivity": 4.55, "static_permittivity": 17.6, "mean_longitudinal_optical_phonon_meV": 83}, "masses_of_one_band_and_valley_in_HSE06": {"electron": {"density_of_states": 1.6, "harmonic_mean": 1.3}, "hole": {"density_of_states": 3.1, "harmonic_mean": 2.7}}}, "notes_on_the_results": {"notes_with_values_in_HSE06_unless_they_name_another_method": ["This Sr_Hf–Sr_Hf(0) lies 0.05 eV above the lowest that was found at that charge. The level between the two charges' lowest states is at 0.71 eV from the valence band's edge."]}, "run_times": ["HSE06 relaxation and search for lower electronic states in our DFT code, 3 runs (144 atoms): 32 to 42 s each on one H100.", "HSE06 in our DFT code: both charges' relaxations, the points of both curves, and the searches for lower electronic states (144 atoms): 288 s on one H100.", "HSE06 relaxation of the perfect supercell, and band edges in the primitive cell, in our DFT code (144 atoms): 19 s on one H200.", "HSE06 electron–phonon couplings with the band edges in our DFT code (144 atoms): 131 s on one H100.", "DD-r²SCAN in our DFT code: both charges' relaxations, the points of both curves, and the searches for lower electronic states (144 atoms): 359 s on one H100.", "DD-r²SCAN relaxation of the perfect supercell, and band edges in the primitive cell, in our DFT code (144 atoms): 17 s on one H200.", "HISS in our DFT code: both charges' relaxations, the points of both curves, and the searches for lower electronic states (144 atoms): 314 s on one H100.", "HISS relaxation of the perfect supercell, and band edges in the primitive cell, in our DFT code (144 atoms): 49 s on one H200.", "r²SCAN in our DFT code: both charges' relaxations, the points of both curves, and the searches for lower electronic states (144 atoms): 1,524 s on 32 vCPUs (AMD EPYC 9755).", "r²SCAN relaxation of the perfect supercell, and band edges in the primitive cell, in our DFT code (144 atoms): 20 s on 32 vCPUs (AMD EPYC)."]}